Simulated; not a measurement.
{"property": "core-level binding energies and their shifts (XPS)", "surface": "hydroxylated hexagonal La₂O₃(0001), with 10.0 OH per nm²", "species": "What this step leaves on the surface.", "step": "Surface group's replacement, on hydroxylated hexagonal La₂O₃(0001), with 10.0 OH per nm²: AcOH replaces a surface OH with OAc, releasing H₂O", "equation": "OH* + AcOH → OAc* + H₂O", "notation": "A star marks what is bound to the surface.", "molecules": ["AcOH, acetic acid", "H₂O, water"], "structure_from": "r²SCAN+rVV10 in our DFT code relaxed it, after a search with a learned potential. In that functional the step's energy is -0.96 eV, where a negative one is downhill. That doesn't show that the step occurs, and the product may have lower forms.", "series": ["Core levels after a step on several surfaces: AcOH replaces a surface OH with OAc, releasing H₂O, changing the surface", "Core levels after a step on hydroxylated hexagonal La₂O₃(0001), with 10.0 OH per nm²: HY replaces a surface OH with Y, releasing H₂O, changing the molecule HY"], "slab": "The slab was cut from the bulk crystal, with 2 layers of five planes, of which the lowest is held. Water was split on it, at places that were sought with the learned potential PET-MAD and ranked in r²SCAN+rVV10. Its top layer is an oxyhydroxide, with one OH in twelve buried. Its back is bare and relaxed. Here its cell has 61 O, 36 La, 14 H and 2 C in all, on 1.20 nm², which makes 0.83 of the added species per nm². The ending has many forms. This is the lowest that a search found in this cell, and an adsorbate may bring about a lower one. The clean face is metastable, as a rearranged form of a slab of 108 atoms lies about 0.2 eV lower in r²SCAN+rVV10.", "definition": "A binding energy is the energy that takes one electron out of that atom's core shell, with the other electrons relaxed and the nuclei held, as in the main line of an X-ray photoelectron spectrum (XPS). It counts from the clean face's vacuum level, with the substrate's own lines held where they are on the clean face, as spectra are aligned in practice. A measured spectrum counts from the sample's Fermi level, and so lies several eV lower, so it's the distances between the lines here, the substrate's included, that compare with one. A shift is this line less the other, so that a positive one is a higher binding energy. Its initial-state part is the change in the depth of the shell's Kohn–Sham level without a hole, and its final-state part is the rest, which is negative where the hole is better screened. Satellites, multiplets and vibrations are left out.", "method": "Plane-wave PAW DFT in VASP 6.6.1, in r²SCAN, HSE06 and PBEsol, all on that one structure, with a cutoff of 450 eV, real-space projectors, Gaussian smearing of 0.05 eV, the Γ point, and the Coulomb kernel cut off across the vacuum. The PAW files are O, La, H and C. Each energy is the difference of two self-consistent total energies, with and without the hole (ΔSCF). The hole is spherical and has no spin, and the rest of the core is frozen. The runs have no spin. The electron leaves the slab. Our own classical correction turns the thin slab, with a hole in every cell, into a thick solid with one hole. It treats the hole as a charge in a layered dielectric (after Komsa and Pasquarello, Phys. Rev. Lett. 110, 095505, 2013), whose permittivity is the slab's own answer to a field in r²SCAN. With a hole the bands' fillings are held, with few or no empty bands, so VASP's warnings of too few bands and of their order are expected. The energy is minimised until a step gains under 3 meV, or for at most 16 steps (twice, if those still gain over 30), in PBEsol from the ground state's orbitals, and then in each other functional from the last one's. That aims at the state which grows out of the ground state, though where the hole pulls an empty level down, electrons can drift into it. Charges are Bader's, from critic2, and count the hole's own. They're only a rough guide to a shift, since a hole makes its atom's basin swell, and the border between two atoms of one element moves easily. So a species' gain of Bader electrons overstates what the hole draws from the slab, most of all where its atom is bonded to the surface. A bond here is a distance within about 0.4 Å of the sum of two covalent radii.", "scale": "The calculation gives only differences, so each functional is made to match one measured line of each element, which no shift depends on: O 1s at 539.9 eV in H2O gas (as given by Ozaki et al., 2016); C 1s at 290.84 eV in CH4 gas (as given by Wang and Chong, 2025).", "known_errors": "Our lab check was on OH, water and small molecules on oxides, half of them on TiO₂. r²SCAN missed 14 measured shifts between two lines of one element in one sample by 0.30 eV on average, or 11% of their mean size (HSE06 by 0.31 eV and PBEsol by 0.29 eV), and by 1.1 at most, and had the right sign in 14 of the 14 of 0.2 eV or more. It missed 4 distances between lines of unlike elements by 0.34 eV on average, or 0.16% (HSE06 by 0.26 eV and PBEsol by 0.53 eV), and by 0.5 at most. That met our own marks. It had no case like this one, with such a species on this sort of substrate, so these values' errors may be larger. On the molecules by which we chose the PAW files, r²SCAN's shifts differed on average from those of all-electron PySCF, whose whole core relaxes, by 0.03 eV for O (2%; 8 molecules; 0.05 eV in the final-state part alone) and 0.05 eV for C (1%; 10 molecules; 0.03 eV in the final-state part alone). In tests on a few insulators and semiconductors, a line moved by 0.03 eV on average and 0.16 at most with the holes twice as far apart, at the same coverage (21 holes, in PBEsol); by 0.03 eV on average and 0.10 at most with a thicker slab (9 holes, in PBEsol); by 0.01 eV on average and 0.08 at most with a finer k-mesh (15 holes, in PBEsol); by 0.03 eV on average and 0.13 at most with a cutoff of 600 eV and exact projectors (9 holes, in r²SCAN). Between our thin slabs of one compound, the distance of the substrate's own lines from each other varies by up to about 0.4 eV (0.7 in SrTiO₃). No shift of a surface species from a free molecule was checked against measurements, and such a one also has the error of the face's vacuum level. The lines are for this coverage, and include the field of the species in the other cells. In three PBEsol tests outside metals, a quarter of the coverage moved a line by 0.14 to 0.37 eV, or 14 to 27% of the species' change to the vacuum level. A line also depends on its structure: bonds 0.02 Å shorter moved one molecule's Hf 4f by 0.22 eV.", "not_calculated": "La's line, which charge transfer splits in two.", "substrate": {"about": "Its own lines are of a hole on one atom near the clean slab's middle, which is only 6 Å under its outermost atoms, moved by their initial-state shifts to the mean of that element's atoms there.", "doubt": "The energy of the hole in O was slow to settle, so such a line, and the shifts from it, are less sure.", "binding_energy_eV": {"O 1s": {"r²SCAN": 532.08, "HSE06": 532.0, "PBEsol": 532.34}}, "standard_deviation_of_those_atoms'_levels_in_r²SCAN_eV": {"O": 0.11}, "electronic_permittivity_in_the_slab's_middle_in_r²SCAN": 4.2, "change_of_the_vacuum_level_from_the_clean_face's_in_r²SCAN_eV": -0.01}, "lines": [{"line": "O 1s", "atom": "O1", "which_is": "O in C2H3O2, bonded to C, and to 2 La of the surface", "atoms_like_it_with_itself": 1, "bond_lengths_ang": {"C": [1.28], "surface La": [2.65, 2.71]}, "hydrogen_bonds": ["accepted from O, 2.20 Å from the H"], "height_over_the_clean_face's_outermost_heavy_atom_ang": 0.1, "doubt": "Its energy was slow to settle, as La₂O₃'s is without a hole too, and so is a little less sure.", "binding_energy_eV": {"r²SCAN": 535.64, "HSE06": 535.6, "PBEsol": 535.66}, "shifts": [{"from": "the substrate's own line", "eV": {"r²SCAN": 3.56, "HSE06": 3.6, "PBEsol": 3.32}, "initial-state_part_in_r²SCAN_eV": 2.16, "final-state_part_in_r²SCAN_eV": 1.4}, {"from": "free AcOH's O bonded to C", "eV": {"r²SCAN": -2.55, "HSE06": -2.59, "PBEsol": -2.6}, "initial-state_part_in_r²SCAN_eV": -0.64, "final-state_part_in_r²SCAN_eV": -1.91}], "in_r²SCAN": {"bader_charge_without_and_with_the_hole_e": [-1.31, -0.76], "species'_gain_of_bader_electrons_with_the_hole": 0.16, "correction_for_the_hole's_images_already_included_eV": 3.13}}, {"line": "C 1s", "atom": "C2", "which_is": "C in C2H3O2, bonded to 2 O and C", "atoms_like_it_with_itself": 1, "bond_lengths_ang": {"O": [1.25, 1.28], "C": [1.51]}, "height_over_the_clean_face's_outermost_heavy_atom_ang": 1.1, "doubt": "Its energy was slow to settle, as La₂O₃'s is without a hole too, and so is a little less sure.", "binding_energy_eV": {"r²SCAN": 292.58, "HSE06": 292.87, "PBEsol": 292.5}, "shifts": [{"from": "free AcOH's C bonded to 2 O and C", "eV": {"r²SCAN": -2.68, "HSE06": -2.61, "PBEsol": -2.67}, "initial-state_part_in_r²SCAN_eV": -0.79, "final-state_part_in_r²SCAN_eV": -1.89}], "in_r²SCAN": {"bader_charge_without_and_with_the_hole_e": [1.66, 0.44], "species'_gain_of_bader_electrons_with_the_hole": 0.22, "correction_for_the_hole's_images_already_included_eV": 3.2}}, {"line": "O 1s", "atom": "O3", "which_is": "O in C2H3O2, bonded to C, and to La of the surface", "atoms_like_it_with_itself": 1, "bond_lengths_ang": {"C": [1.25], "surface La": [2.76]}, "hydrogen_bonds": ["accepted from O, 2.13 Å from the H"], "height_over_the_clean_face's_outermost_heavy_atom_ang": 1.0, "doubt": "Its energy was slow to settle, as La₂O₃'s is without a hole too, and so is a little less sure.", "binding_energy_eV": {"r²SCAN": 535.71, "HSE06": 535.7, "PBEsol": 535.74}, "shifts": [{"from": "the substrate's own line", "eV": {"r²SCAN": 3.62, "HSE06": 3.7, "PBEsol": 3.41}, "initial-state_part_in_r²SCAN_eV": 2.11, "final-state_part_in_r²SCAN_eV": 1.51}, {"from": "free AcOH's O bonded to C", "eV": {"r²SCAN": -2.48, "HSE06": -2.5, "PBEsol": -2.51}, "initial-state_part_in_r²SCAN_eV": -0.69, "final-state_part_in_r²SCAN_eV": -1.79}], "in_r²SCAN": {"bader_charge_without_and_with_the_hole_e": [-1.26, -0.72], "species'_gain_of_bader_electrons_with_the_hole": 0.16, "correction_for_the_hole's_images_already_included_eV": 3.2}}, {"line": "C 1s", "atom": "C4", "which_is": "C in C2H3O2, bonded to 3 H and C", "atoms_like_it_with_itself": 1, "bond_lengths_ang": {"H": [1.09, 1.09, 1.09], "C": [1.51]}, "height_over_the_clean_face's_outermost_heavy_atom_ang": 2.4, "doubt": "Its energy was slow to settle, as La₂O₃'s is without a hole too, and so is a little less sure.", "binding_energy_eV": {"r²SCAN": 289.76, "HSE06": 289.84, "PBEsol": 289.68}, "shifts": [{"from": "free AcOH's C bonded to 3 H and C", "eV": {"r²SCAN": -1.82, "HSE06": -1.77, "PBEsol": -1.88}, "initial-state_part_in_r²SCAN_eV": -0.6, "final-state_part_in_r²SCAN_eV": -1.22}], "in_r²SCAN": {"bader_charge_without_and_with_the_hole_e": [-0.04, -1.1], "species'_gain_of_bader_electrons_with_the_hole": 0.11, "correction_for_the_hole's_images_already_included_eV": 3.47}}], "agreement_of_the_functionals": {"shifts_whose_sign_they_agree_on": 6, "shifts_whose_sign_they_disagree_on": 0, "their_mean_span": "0.14 eV, or 5% of the shifts' mean size"}, "clean_face's_top_atoms'_binding_energies_in_r²SCAN_eV": ["O bonded to H and 2 La, 0.0 Å deep: 534.17", "O bonded to H and 3 La, 0.3 Å deep: 534.66", "O bonded to 4 La, 2.4 Å deep: 532.16", "O bonded to 6 La, 3.3 Å deep: 531.82", "O bonded to 5 La, 3.2 Å deep: 531.90"], "structure": {"about": "In Å, with z along the outward normal. The atoms with lines are numbered, and the rest of the species and the slab's nearest atoms follow.", "cell_ang": [[11.786, 0.0, 0.0], [-5.893, 10.207, 0.0], [0.0, 0.0, 25.0]], "atoms": ["O1 0.00 0.00 0.00", "C2 -0.60 0.52 1.00", "O3 -1.54 1.34 0.90", "C4 -0.10 0.11 2.37", "H 0.94 0.41 2.47", "H -0.13 -0.98 2.45", "H -0.69 0.56 3.16", "H -0.22 2.72 -0.04", "H 2.13 -0.39 0.38", "H -2.74 -0.52 0.02", "H -2.28 3.69 0.62", "La -0.63 -1.92 -1.71", "La 1.52 1.12 -1.93", "La -2.26 1.75 -1.73", "O 0.01 2.82 -0.97", "O 2.88 -0.05 -0.14", "O -2.73 -0.54 -0.94", "O -2.45 4.00 -0.28", "H 1.47 -2.86 0.64", "O 1.43 -1.22 -2.59", "O -0.74 0.58 -3.17", "O 1.46 -2.97 -0.31"]}, "run_times": ["the ground state of a slab in VASP, in PBEsol and then r²SCAN and then HSE06, with its answer to a field (113 atoms): 4,504 s on 16 vCPUs (AMD EPYC).", "a core hole of a slab in VASP, in PBEsol and then r²SCAN and then HSE06, 4 runs (113 atoms): 1,793 to 2,193 s each on 16 vCPUs (AMD EPYC, Intel Xeon)."]}